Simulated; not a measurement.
{"formula": "Ca5Zn4", "space_group": "P2_1/c", "property": "relaxed structure and formation energy", "method": {"name": "r²SCAN", "program": "dft", "known_error": "On alloys and other crystals with few anions or none in our tests, it missed measured formation enthalpies by 0.05 eV per atom and volumes by 1.5% on average. Its competing phases and elements may have used any of our builds. Put on one zero, their energies agreed within 0.13 meV per atom in nine of ten, but about one magnetic run in fifty ended in another state."}, "notes": ["A learned potential took the relaxation's first steps, and DFT finished it. No distortion of lower symmetry was looked for, except any that an order of spins or orbitals brings, so the crystal may be unstable against one.", "The hull is built from a list of measured and predicted phases of these elements, in the same method. Most of those were relaxed by a learned potential and then loosely by DFT, which in a few left the potential's cell as it was.", "The states at the Fermi level are averaged over about 0.1 eV.", "A label such as Ca1 counts that element's sites, in the structure's order.", "The formation energy is relative to fcc Ca and hcp Zn."], "values": {"formation_energy_eV_per_atom": -0.198, "energy_above_hull_meV_per_atom": 26, "cohesive_energy_eV_per_atom": 2.01, "band_gap_eV": 0.0, "states_at_fermi_level_per_eV_per_atom": 0.85, "unenhanced_sommerfeld_coefficient_mJ_per_K2_per_mol_of_atoms": 2.01, "density_g_per_cm3": 3.05, "volume_Å3_per_atom": 27.97, "magnetic_order": "none", "dimensions_of_bonding": 3, "is_polar": false, "nearest_neighbours_Å": {"Zn–Zn": 2.53, "Ca–Zn": 3.02}, "neighbours": {"Ca1": "6 Zn (2 at 3.22, 2 at 3.23 and 2 at 3.29 Å) and 8 Ca (2 at 3.59, 2 at 3.64 and 4 at 3.81 Å)", "Ca2": "6 Zn at 3.02 to 3.22 Å and 4 Ca at 3.59 to 3.97 Å", "Ca3": "6 Zn at 3.21 to 3.41 Å and 4 Ca (2 at 3.81, 1 at 3.96 and 1 at 3.97 Å)", "Zn1": "1 Zn at 2.53 Å and 8 Ca at 3.14 to 3.41 Å", "Zn2": "1 Zn at 2.54 Å and 7 Ca at 3.02 to 3.37 Å"}, "lowest_mixture_of_other_formulas": [{"formula": "CaZn", "space_group": "Pnma", "share_of_atoms": 0.556, "formation_energy_eV_per_atom": -0.252, "structure_is_by_analogy": true}, {"formula": "Ca5Zn3", "space_group": "I4/mcm", "share_of_atoms": 0.444, "formation_energy_eV_per_atom": -0.191, "structure_is_from": "the Materials Project"}], "energy_above_that_mixture_meV_per_atom": 26}, "structure": {"cell": {"a": 8.215, "b": 8.044, "c": 7.938, "beta": 106.28}, "sites": [["Ca", "2a", 0, 0, 0], ["Ca", "4e", 0.2654, 0.1797, 0.7482], ["Ca", "4e", 0.3051, 0.6755, 0.9154], ["Zn", "4e", 0.0057, 0.6131, 0.1125], ["Zn", "4e", 0.4163, 0.0239, 0.1102]], "relaxed_in": "r²SCAN", "before_relaxation": {"source": "a calculated one from the Open Quantum Materials Database", "space_group": "P2_1/c", "cell": {"a": 8.18, "b": 8.131, "c": 7.837, "beta": 108.25}, "sites": [["Ca", "2a", 0, 0, 0], ["Ca", "4e", 0.2597, 0.1807, 0.7526], ["Ca", "4e", 0.3123, 0.6728, 0.9294], ["Zn", "4e", 0.0124, 0.6182, 0.1178], ["Zn", "4e", 0.4252, 0.0299, 0.1253]]}}, "notes_on_the_results": {"notes": ["Another structure of this formula, one from Alexandria in space group C2/m, lies 3 meV per atom below the crystal, which counts as a tie, and has nearly the same volume.", "No lower state came from starting with parallel or opposed spins. The first, coarse run had moments, which died in the relaxation."]}, "run_times": {"relaxation_and_ground_state": ["The learned potential PET-MAD, first guess at the structure, which DFT may not use (18 atoms): 11 s on 4 vCPUs (AMD EPYC).", "r²SCAN single point (18 atoms, 3×3×3 k-mesh, spin-polarised): 90 s on 4 vCPUs (Intel Xeon).", "r²SCAN single point, 12 runs (18 atoms): from 13 s (72 k-points, light settings) to 2.7 min (72 k-points, spin-polarised, light settings) on 16 vCPUs, summing to 9.4 min.", "r²SCAN relaxation, 2 runs (18 atoms, 90 k-points, spin-polarised, 5 steps): 2.1 to 3.5 min each on 16 vCPUs (Intel Xeon).", "r²SCAN single point with band energies (18 atoms, 90 k-points, bands at 161 k-points): 37 s on 16 vCPUs (AMD EPYC).", "Together these used 4.3 vCPU-hours."]}}